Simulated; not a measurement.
{"formula": "Ba2CoReO6", "space_group": "Fm-3m", "property": "band gap", "method": {"name": "HSE06, without phonons or spin–orbit coupling", "program": "dft", "known_error": "In our tests on 44 magnetic insulators of 3d metals, HSE06 missed the measured gap, mostly an edge of absorption, by 0.7 eV on average, and was usually too wide."}, "notes": ["Spin–orbit coupling, which is left out, may change this gap.", "An atomic sphere holds only a third to three quarters of a 4d or 5d ion's spin.", "The remaining notes are on the crystal's structure and ground state.", "The magnetic orders were compared without spin–orbit coupling, which is strong on Re, and can change which is lowest.", "r²SCAN+U can choose the wrong magnetic order, or give one to a crystal that really has none."], "caution": "Some of these results are doubtful; see the notes after them.", "structure": {"cell": {"a": 8.095}, "sites": [["Ba", "8c", 0.25, 0.25, 0.25], ["Co", "4a", 0, 0, 0], ["Re", "4b", 0.5, 0.5, 0.5], ["O", "24e", 0.2625, 0, 0]], "relaxed_in": "r²SCAN+U (U = 2.3 eV on Co)", "starting_structure": "a calculated one from the Materials Project"}, "values": {"band_gap_eV": 1.24, "gap_type": "direct", "valence_top_at": "W", "conduction_bottom_at": "W", "least_direct_gap_eV": 1.24, "band_gap_with_spin_orbit_eV": null, "sizes_of_the_largest_moments_within_atomic_spheres_μB": {"Co": 2.65, "Re": 0.43}}, "ground_state": {"method": "r²SCAN+U", "program": "dft", "energy_above_hull_meV_per_atom": 12, "band_gap_eV": 0.13, "band_gap_with_spin_orbit_eV": 0.11, "magnetic_order": "ferrimagnetic"}, "notes_on_the_results": {"notes": ["Both edges belong to the minority spin.", "HSE06 can hold up moments and open a false gap in a compound of a 4d or 5d metal that is really a metal, as many ruthenates and molybdates are.", "HSE06 with spin–orbit coupling isn't set up here for magnets. The change that the coupling makes in r²SCAN+U would leave a gap of 1.22 eV, but what it does to this partly filled shell there needn't hold in HSE06.", "The remaining notes are on the crystal's structure and ground state.", "The lowest calculated mixture of competing phases rests on the fitted energy of Co, with which that metal's compounds are usually off by 0.1 eV for each of its atoms, and seldom by over 0.3. Alloys and other metal-rich compounds of Co are left out in r²SCAN+U, and one of them might lower the mixture."]}, "run_times": {"this_property": ["HSE06 single point with band energies, 2 runs (10 atoms, 4×4×4 k-mesh, spin-polarised): 33 s (bands at 3 k-points) and 60 s (bands at 7 k-points) on 16 vCPUs (AMD EPYC)."]}}